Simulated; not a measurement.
{"formula": "Cd", "space_group": "P6_3/mmc", "property": "the elastic constants, and the bulk, shear and Young's moduli", "method": {"name": "small strains, starting from the crystal as relaxed in vdW-DF3-opt2", "program": "VASP 6.6.1", "run_in": "vdW-DF3-opt2", "as_run": ["VASP strained the relaxed crystal, in vdW-DF3-opt2."], "by_quantity": ["bulk modulus: vdW-DF3-opt2, Hill's mean"], "in_general": "The cell is strained slightly along each independent direction, its atoms are relaxed, and the elastic constants are read from the stresses, in the ground state's own method and magnetic order. The moduli are Hill's means for a dense polycrystal at 0 K. They say how a perfect crystal gives at first, and nothing of when it yields or breaks. Our DFT code, VASP or ABINIT gives the forces and stresses, and our own scripts fit the constants to them. Outside our DFT code they also relax the atoms, and they correct VASP's stress for its cutoff."}, "notes": ["VASP strained the relaxed crystal, in vdW-DF3-opt2."], "values": {"bulk_modulus_in_GPa": 49, "shear_modulus_in_GPa": 20, "Young's_modulus_in_GPa": 53}, "structure": {"cell": {"a": 2.97, "c": 5.702}, "sites": [["Cd", "2c", "1/3", "2/3", 0.25]], "relaxed_in": "vdW-DF3-opt2", "starting_structure": "a measured one from the Crystallography Open Database"}, "notes_on_the_results": {"notes": ["Elastic constants in GPa (atoms relaxed under strains of about 2%, x along a and y in the plane of a and b): C₁₁ = 109, C₁₂ = 51.0, C₁₃ = 30.9, C₃₃ = 48.2, C₄₄ = 13.6.", "A polycrystal, by Hill's mean: bulk modulus 49.1 GPa, shear modulus 19.9 GPa, Young's modulus 52.5 GPa, Poisson's ratio 0.32."]}, "run_times": {"this_calculation": ["The learned potential PET-OMat, finite-difference Hessian to precondition DFT's relaxation, 4 runs (2 atoms): 1 to 10 s each on 4 vCPUs (AMD EPYC), summing to 21 s.", "VASP, vdW-DF3-opt2 relaxation in a fixed cell for the elastic constants, 4 runs (2 atoms, 10,935 k-points): from 61 s (1 step) to 9.2 min (3 steps) on 16 vCPUs (AMD EPYC), summing to 20 min.", "Together these used 5.4 vCPU-hours."]}}